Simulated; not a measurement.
{"formula": "Cs4LaNp3O12", "space_group": "I4/mmm", "property": "orbital make-up of the electronic states", "method": {"name": "r²SCAN+U (U = 1 eV on Np), with Löwdin's projections of the states", "program": "dft", "known_error": "We haven't tested it with a U on an f shell, and without a U another choice of orbitals often changes a share by 10 to 60% of itself, and typically moves a centre by 0.1 eV, or by 0.3 for an early metal's d and 0.7 for a metal's p."}, "notes": ["The DFT code projects the states on free atoms' orbitals, made orthogonal by Löwdin's method, and our own script averages over energy, so counts and shares are approximate.", "A shell's centre is the mean energy of the middle 80% of its filled states, over all its element's atoms, and its marks are the means around their 10% and 90% points. Its count includes its share of the bonds, so a formally empty shell has one too.", "What a shell has below the lowest energy that is counted, as in the 2s bands of N, O and F, is left out, so its count can be short.", "Energies are from the valence-band top, and states are counted down to −12 eV, or −17 for Cs 5p. A shell may have gaps between its marks, so its centre is a mean and needn't be a level. Weight in a distant band can pull a mark far out, and the centre too.", "The U lowers the filled states of the shell that it acts on and raises the empty ones, so these figures depend on its size.", "In reality the 5f states of Np are much changed by spin–orbit coupling and by correlation, which are left out, so their figures are only a rough guide.", "The shares of the highest filled and the lowest empty state are means over any states that are degenerate with them. Those within 0.3 eV can differ, since a flatter band nearby can outweigh that state.", "The rest of the states lies in shells that aren't named, such as most elements' outer s, or in no orbital, as between the atoms. Most metals' empty p shells aren't projected on, so their neighbours' counts and shares take in part of that weight.", "The empty d shell of Cs isn't projected on, so the other atoms' shares take in part of that weight.", "The d shells of La and Np are wide enough to take in part of the neighbours' states, so their weight in the filled states can be too high.", "The f shell of La is empty in the free atom, so its count is mixed in from other states, and its weight in the filled states depends much on the projection.", "These states are calculated without spin–orbit coupling, which would split Cs 5p.", "The remaining notes are on the crystal's structure and ground state.", "The ground state's moments on neptunium are the spins alone, without the orbital moments that spin–orbit coupling brings. The real moments on neptunium, and their order, may be quite different, or they may vanish.", "With spin–orbit coupling a gap in r²SCAN+U is usually too narrow, so it needn't be nearer the real one than the gap without.", "r²SCAN+U can choose the wrong magnetic order, or give one to a crystal that really has none.", "With a U, an order of the f orbitals can distort a crystal far more than it really does."], "caution": "The crystal's structure or ground state is in some doubt; see the notes after the results.", "structure": {"cell": {"a": 8.861, "c": 8.857}, "sites": [["Cs", "8f", 0.25, 0.25, 0.25], ["La", "2a", 0, 0, 0], ["Np", "2b", 0, 0, 0.5], ["Np", "4c", 0, 0.5, 0], ["O", "4d", 0, 0.5, 0.25], ["O", "4e", 0, 0, 0.2811], ["O", "8i", 0.2727, 0, 0], ["O", "8j", 0.2353, 0.5, 0]], "relaxed_in": "r²SCAN+U (U = 1 eV on Np)", "starting_structure": "a calculated one from the Alexandria database"}, "values": {"filled_shells": {"Cs 5p": {"electrons_per_atom": 5.9, "centre_eV": -6.75, "lower_mark_eV": -7.1, "upper_mark_eV": -4.6}, "La 5d": {"electrons_per_atom": 1.1, "centre_eV": -3.46, "lower_mark_eV": -6.7, "upper_mark_eV": -1.5}, "La 4f": {"electrons_per_atom": 0.2, "centre_eV": -2.28, "lower_mark_eV": -4.2, "upper_mark_eV": -0.8}, "Np 6d": {"electrons_per_atom": 1.7, "centre_eV": -3.35, "lower_mark_eV": -6.4, "upper_mark_eV": -2.0}, "Np 5f": {"electrons_per_atom": 3.6, "centre_eV": -1.65, "lower_mark_eV": -2.8, "upper_mark_eV": -0.4}, "O 2p": {"electrons_per_atom": 4.7, "centre_eV": -2.24, "lower_mark_eV": -3.8, "upper_mark_eV": -0.8}}, "shares_within_0.3_eV_of_the_valence_band_top_percent": {"Np 5f": 69, "O 2p": 28, "Np 6d": 1, "the rest": 2}, "shares_within_0.3_eV_of_the_conduction_band_bottom_percent": {"Np 5f": 85, "O 2p": 10, "Np 6d": 1, "La 5d": 1, "the rest": 3}, "shares_of_the_highest_filled_state_percent": {"Np 5f": 64, "O 2p": 33, "Np 6d": 2, "the rest": 1}, "shares_of_the_lowest_empty_state_percent": {"Np 5f": 93, "O 2p": 5, "the rest": 2}}, "ground_state": {"method": "r²SCAN+U", "program": "dft", "energy_above_hull_meV_per_atom": 61, "magnetic_order": "antiferromagnetic", "kind_of_order_is_decided_in_this_method": false}, "notes_on_the_results": {"notes": ["The highest energy at which Cs 5p holds most of the states is −6.30 eV, and the next band begins 1.50 eV above that.", "The remaining notes are on the crystal's structure and ground state.", "The crystal's relaxation began in space group Im-3m with 20 atoms in the primitive cell, and didn't keep that symmetry.", "The electrons with a U may settle in several states, and this is the lowest that a search found in this cell.", "The ground state's band edges weren't searched for again with spin–orbit coupling, so its gap with that may be too wide."]}, "run_times": {"this_property": ["r²SCAN+U single point with density of states (40 atoms, 3×3×3 k-mesh, 7×7×7 k-mesh for the density of states, spin-polarised): 9.4 min on 16 vCPUs (Intel Xeon)."]}}